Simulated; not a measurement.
{"formula": "Rb3MgH5", "space_group": "I4/mcm", "property": "vacancy", "of": {"defect": "H vacancy", "site": ["H", "4c", 0, 0, 0], "charge": 0}, "method": {"name": "r²SCAN supercell, relaxed in a fixed cell", "program": "dft", "known_error": "In 25 pure metals the vacancy's energy was 0.3 eV from the measured one on average and up to 1.1 eV off, and five vacancies other than O's in compounds with a gap were 0.2 to 1.1 eV too low; no alloy or metallic compound was checked, and of magnetic compounds only two oxides, whose O vacancies were 0.3 and 0.9 eV too high."}, "notes": ["It is in a supercell of 72 atoms that repeats every 11.2 Å.", "In the compound the chemical potential of H is at most its element's, and wherever it is lower, the vacancy costs less by as much.", "Only the neutral defect was calculated, though in a crystal with a gap a charged one may cost less.", "An element's sites are numbered in the order in which the structure lists them.", "The remaining notes are on the crystal's structure and ground state.", "The gap in r²SCAN is typically 20 to 30% too narrow, by our tests."], "values": {"formation_energy_with_its_atom_put_in_its_element_eV": 1.05, "the_same_with_no_atom_moved_eV": 1.11, "element_as": "H₂ molecules", "change_of_net_moment_muB": 1.0}, "structure": {"cell": {"a": 7.885, "c": 12.296}, "sites": [["Rb", "4a", 0, 0, 0.25], ["Rb", "8h", 0.1794, 0.6794, 0], ["Mg", "4b", 0, 0.5, 0.25], ["H", "4c", 0, 0, 0], ["H", "16l", 0.1308, 0.6308, 0.3418]], "relaxed_in": "r²SCAN", "starting_structure": "a calculated one from the Materials Project"}, "ground_state": {"method": "r²SCAN", "program": "dft", "energy_above_hull_meV_per_atom": 15, "magnetic_order": "none"}, "notes_on_the_results": {"notes": ["Of the sites that DFT relaxed, the cheapest is H1.", "Relaxing moves the nearest atoms: 6 Rb by 0.10 Å outwards on average.", "The crystal's gap in r²SCAN is 3.46 eV, and the vacancy leaves 1.0 electrons in it, about 2.4 eV above the valence band.", "A learned potential (PET-OMat) gave DFT its first guesses, and found no other low minimum by pushing the atoms around this vacancy. Also relaxed: H2, 0.14 eV higher (its largest move is H's 0.18 Å and its highest filled level lies about 1.4 eV above the valence band)."]}, "run_times": {"this_property": ["The learned potential PET-OMat, relaxations of a supercell with a vacancy (71 atoms, 2 defect positions): 91 s on 16 vCPUs (AMD EPYC).", "r²SCAN relaxation in a fixed cell, 5 runs (4 k-points): from 9 s (71 atoms, 5 steps) to 29 s (71 atoms, 10 steps) on 16 vCPUs, summing to 97 s.", "r²SCAN single point, 8 runs (71 atoms, spin-polarised): from 9 s (4 k-points) to 1.9 min (3×3×3 k-mesh) on 16 vCPUs, summing to 3.7 min.", "r²SCAN single point, 2 runs (18 atoms): 3 s (16 k-points) and 5 s (108 k-points) on 4 vCPUs (AMD EPYC).", "Together these used 1.8 vCPU-hours.", "Its runs, timed or not, include those on the perfect crystal, but not any shared ones behind its element's energy."]}}